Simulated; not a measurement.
{"formula": "LiAcCu2Sb2", "space_group": "P-3m1", "property": "band gap", "method": {"name": "HSE06, without phonons or spin–orbit coupling, but for the values that name the coupling", "program": "dft", "known_error": "In our tests HSE06 closed several narrow gaps, of up to 0.3 eV, and an optical one of 0.75 eV. A zero can also be false where the real crystal has a lower symmetry."}, "values": {"band_gap_eV": 0.0, "band_gap_with_spin_orbit_eV": 0.0}, "structure": {"cell": {"a": 4.479, "c": 7.613}, "sites": [["Li", "1a", 0, 0, 0], ["Ac", "1b", 0, 0, 0.5], ["Cu", "2d", "1/3", "2/3", 0.1599], ["Sb", "2d", "1/3", "2/3", 0.7817]], "relaxed_in": "r²SCAN", "starting_structure": "a calculated one from the Alexandria database"}, "ground_state": {"method": "r²SCAN", "program": "dft", "energy_above_hull_meV_per_atom": 31, "band_gap_eV": 0.0, "band_gap_with_spin_orbit_eV": 0.0, "magnetic_order": "none"}, "notes_on_the_results": {"notes": ["The valence and conduction bands overlap, by at least 0.46 eV.", "When HSE06 is made self-consistent with spin–orbit coupling, any gap is still under 0.05 eV."]}, "run_times": {"this_property": ["HSE06 single point with band energies (6 atoms, 144 k-points, bands at 1 k-point): 29 s on 16 vCPUs (Intel Xeon).", "HSE06+SOC single point (6 atoms, 144 k-points): 2.3 h on 32 vCPUs (Intel Xeon).", "Together these used 74 vCPU-hours."]}}